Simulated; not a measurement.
{"formula": "La2Pt3Si5", "space_group": "Ibam", "property": "plasma frequency and Fermi velocity", "method": {"name": "r²SCAN", "program": "The DFT code and BoltzTraP2 26.3.1", "known_error": "In our tests on 28 metals, its plasma frequencies missed the measured ones by 13% in the median and were mostly too high, most of all in the magnets Fe and FeSn, at 1.7 and 2.6 times the measured."}, "notes": ["BoltzTraP2 interpolated the bands from 16979 irreducible k-points. The sums over the Fermi surface are at 300 K, without spin–orbit coupling. The plasma frequency is Drude's, unscreened. All electrons are taken to have one mean free path λ, which isn't calculated. Correlations that make electrons heavier are left out."], "values": {"plasma_frequency_eV": 3.0, "rms_fermi_velocity_1e5_m_per_s": 4.83, "resistivity_times_mean_free_path_1e-16_ohm_m2": 29.3, "lowest_plasma_frequency_eV": 2.03, "highest_plasma_frequency_eV": 3.46, "resistivity_times_mean_free_path_along_best_axis_1e-16_ohm_m2": 22.9, "resistivity_times_mean_free_path_along_worst_axis_1e-16_ohm_m2": 57.4}, "structure": {"cell": {"a": 10.038, "b": 11.755, "c": 6.13}, "sites": [["La", "8j", 0.2343, 0.3715, 0], ["Pt", "4a", 0, 0, 0.25], ["Pt", "8j", 0.1106, 0.6349, 0], ["Si", "4b", 0.5, 0, 0.25], ["Si", "8g", 0, 0.2315, 0.25], ["Si", "8j", 0.1451, 0.1144, 0]], "relaxed_in": "r²SCAN", "starting_structure": "a calculated one from the Alexandria database"}, "ground_state": {"method": "r²SCAN", "program": "dft", "energy_above_hull_meV_per_atom": 0, "magnetic_order": "none"}, "notes_on_the_results": {"notes": ["The plasma frequency is 3.46 eV along c, 3.32 along b and 2.03 along a, with a root mean square of 3.00. On their own k-mesh, these sums have 0.27 states per eV and atom at the Fermi level.", "The resistivity times λ is 22.9 × 10⁻¹⁶ Ω m² along c, 24.2 along b and 57.4 along a, with a harmonic mean of 29.3."]}, "run_times": {"this_property": ["r²SCAN single point with band energies, 34 runs (20 atoms, 144 k-points): from 12 s (bands at 51 k-points) to 2.4 min (bands at 1,061 k-points) on 16 vCPUs (AMD EPYC), summing to 53 min.", "BoltzTraP2, band interpolation and Boltzmann transport, 5 runs (20 atoms): from 2 s (4 bands, 51 irreducible k-points) to 15 s (6 bands, 1,840 irreducible k-points) on 4 vCPUs (Intel Xeon), summing to 26 s.", "BoltzTraP2, band interpolation and Boltzmann transport, 2 runs (20 atoms, 6 bands): 2.4 min (6,141 irreducible k-points) and 23 min (16,979 irreducible k-points) on 32 vCPUs (AMD EPYC).", "Together these used 28 vCPU-hours."]}}